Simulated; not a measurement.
{"formula": "C16H16N2O2Pd", "space_group": "P2_1/c", "property": "refractive index and optical absorption", "method": {"name": "r²SCAN+rVV10 by independent particles, moved to HSE06's gap, without excitons, local fields, phonons or spin–orbit coupling", "program": "dft", "known_error": "In our tests on three crystals of molecules or rare-gas atoms the refractive index was 6 to 9% too high, partly because their relaxed cells are denser than the measured ones."}, "notes": ["If this gap lies between the filled and the empty d levels of Pd, excitations within that shell can absorb light far below it.", "The onsets rest on HSE06's gap, which is too narrow in such crystals, and leave out excitons, which lower a real edge and so take back much of that error, or reverse it. In our two tests, that gap lay 0.3 and 0.4 eV above the measured edge of absorption.", "Coordinates of k are in the reciprocal axes of the conventional cell.", "The remaining notes are on the crystal's structure and ground state.", "In a crystal of molecules, the gap in r²SCAN+rVV10 was typically 35 to 45% narrower than by G₀W₀ in our tests."], "structure": {"cell": {"a": 10.07, "b": 5.77, "c": 13.227, "beta": 120.8}, "sites": [["N", "4e", 0.1205, 0.1928, 0.9432], ["H", "4e", 0.1096, 0.1555, 0.6895], ["H", "4e", 0.1158, 0.6978, 0.8144], ["H", "4e", 0.2947, 0.5481, 0.511], ["H", "4e", 0.3514, 0.1699, 0.7175], ["H", "4e", 0.3714, 0.5575, 0.8581], ["H", "4e", 0.4438, 0.5995, 0.2775], ["H", "4e", 0.3954, 0.5229, 0.1336], ["H", "4e", 0.4636, 0.1687, 0.9573], ["Pd", "2a", 0, 0, 0], ["C", "4e", 0.0656, 0.101, 0.386], ["C", "4e", 0.0844, 0.5154, 0.1501], ["C", "4e", 0.16, 0.533, 0.858], ["C", "4e", 0.2024, 0.6276, 0.1471], ["C", "4e", 0.2598, 0.1169, 0.966], ["C", "4e", 0.3021, 0.0451, 0.3826], ["C", "4e", 0.3534, 0.2397, 0.9375], ["C", "4e", 0.3571, 0.5115, 0.1973], ["O", "4e", 0.1968, 0.6683, 0.6046]], "relaxed_in": "r²SCAN+rVV10", "starting_structure": "a measured one from the Crystallography Open Database"}, "values": {"refractive_index_at_long_wavelengths": 1.97, "electronic_permittivity": 3.87, "refractive_index_at_589_nm": 2.09, "refractive_index_at_589_nm_by_polarisation": {"nearly perpendicular to the ab plane": 1.73, "along b": 1.98, "at 7° from a": 2.48}, "birefringence_at_long_wavelengths": 0.571, "birefringence_at_589_nm": 0.746, "abbe_number": 8.7, "onset_of_direct_absorption_at_1_per_μm_eV": 3.07, "onset_above_band_gap_eV": 0.06, "onset_of_direct_absorption_at_10_per_μm_eV": 3.15, "direct_absorption_at_589_nm_per_μm": 0, "efficiency_of_an_ideal_solar_cell_0.5_μm_thick_by_direct_absorption_percent": 3.7}, "ground_state": {"method": "r²SCAN+rVV10", "program": "dft", "energy_above_hull_meV_per_atom": 189, "magnetic_order": "none"}, "notes_on_the_results": {"notes": ["Every transition is moved up by 0.75 eV, which makes the least direct gap 3.07 eV, as in HSE06. The band gap in HSE06 is 3.00 eV, and without phonons nothing is absorbed between the two.", "The transition across r²SCAN+rVV10's least direct gap, at a point near k = (0.07, 0.46, −0.05), is weak: its Kane energy 2|p|²/m is 0.12 eV, as a mean over polarisations. Several states lie at each end, and the Kane energy is summed over those at one end. The first transition at that point whose mean Kane energy is 1 eV or more lies 0.82 eV higher. But absorption is strong just above that gap, so the transition across the least direct gap doesn't describe the edge.", "Some polarisation reaches 1 per μm at 3.07 eV, and at 3.16 eV all of them do, a spread of 0.09 eV. The first polarisation lies along b and the last at 13° from c, 90° apart.", "Up to 10 eV, the mean ε₂, smoothed by 0.1 eV, has 6 peaks, of which the lowest in energy and the most prominent are 2.6 at 3.2 eV, 5.1 at 4.0 eV, 3.7 at 5.3 eV and 3.8 at 6.3 eV.", "Sunlight (AM1.5G) offers 1.8 mA/cm² above the band gap of 3.00 eV, of which a film 500 nm thick on a mirror, with no reflection at its front, absorbs 1.5 by direct transitions. With only the radiative loss of a perfect absorber with that gap, a film's efficiency would be 3.7%.", "The remaining notes are on the crystal's structure and ground state.", "Its volume ends 8% smaller than in the measured structure from which it began. The calculation leaves out thermal and zero-point expansion."]}, "run_times": {"this_property": ["HSE06 single point with band energies (74 atoms, 18 k-points, bands at 8 k-points): 81 s on 32 vCPUs (Intel Xeon).", "r²SCAN+rVV10 single point with independent-particle optics (74 atoms, 32 k-points, 16-point k-mesh for the optics, 298 bands, k·p interpolation between the k-points): 41 s on 16 vCPUs (AMD EPYC).", "r²SCAN+rVV10 single point with independent-particle optics (74 atoms, 32 k-points, 1 k-point for the optics, 104 empty bands): 41 s on 16 vCPUs (Intel Xeon).", "Together these used 65 vCPU-minutes."]}}